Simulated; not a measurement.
{"material": "amorphous Si₃N₄ on 4H-SiC", "family": "amorphous insulators on GaN and silicon carbide", "design": {"channel": "4H-SiC", "host": "Si", "guest": "Si", "share": 0.4, "nitrogen": 1}, "what": "one periodic stack of amorphous Si₃N₄ and 4H-SiC(0001), with two interfaces", "formula": "C120H24N80Si174", "method": "Quenched from the melt with the learned potential PET-MAD, and partly relaxed in r²SCAN with the channel's inner planes held. The barriers use this stack's line-up, HSE06 edges for the channel, and dielectric-dependent PBE0 edges for the vibrating glass. The channel is two mirrored halves, whose backs are capped with hydrogen and face each other across a gap.", "check_against_measurements": {"summary": "Barriers for holes were compared with 18 photoemission values from three groups, mostly of simple oxides on GaN. A change of insulator within one group's values was 0.63 eV off, against 1.03 eV for predicting no change, but among the metal oxides alone it was hardly better than predicting no change. Barriers for electrons failed the same check (1.6 eV off, no better than no change), and oxynitrides, the interface's own dipole and the other properties are unchecked.", "properties": {"barrier for holes": {"bar": "missed, with an error in a change of 0.63 eV, where 0.5 was allowed and predicting no change gives 1.03", "least_change_taken_as_resolved": "0.65 eV"}}, "failed": {"barrier for electrons": "an error in a change of 1.63 eV, against a bar of 0.50 and 1.60 for predicting no change"}}, "known_limit": "Against 12 measured cases on GaN and SiC, ten of this method's conduction edges were within about 0.8 eV, as often high as low. MgO's was about 3 eV too low, and that of an oxide of Al and Ti 1.5 eV too high. So a change in the barrier for electrons between insulators was no better than predicting none.", "caveats": ["By our own rule, a cell is partly crystallised if its cations' strongest Bragg peak is over half a perfect crystal's. Glassy ones have 0.15 to 0.4 of it, and some lie between.", "The hybrid's gaps of these glasses can miss those of real films by about 2 eV either way. Silica's is 9.9 eV against a measured 8.9 (Afanas'ev and Stesmans, 2000), and MgO's barriers on GaN are 2.3 eV for holes and 0.1 for electrons, against a measured 1.2 and 2.8 (Supardan and colleagues, 2019)."], "quench_ps": 13.8, "partly_crystallised": false, "strongest_bragg_peak_of_the_cations": 0.179, "barriers_ev": {"electrons": 1.051, "holes": 0.466}, "r2scan_gap_at_one_k_point_ev": 1.899, "largest_force_left_ev_angstrom": 0.043, "structure_from_learned_potential": {"lattice_angstrom": [[9.228, 5.328, 0.0], [-9.228, 5.328, 0.0], [0.0, 0.0, 44.569]], "sites_fractional": [["Si", 0.0048, 0.517, 0.6169], ["Si", 0.1677, 0.8536, 0.6146], ["Si", 0.9978, 0.0118, 0.6135], ["Si", 0.1637, 0.3437, 0.6142], ["Si", 0.3291, 0.6806, 0.6151], ["Si", 0.3341, 0.1887, 0.6135], ["Si", 0.4979, 0.5149, 0.615], ["Si", 0.6611, 0.8496, 0.6161], ["Si", 0.4978, 0.024, 0.6176], ["Si", 0.6741, 0.3483, 0.6173], ["Si", 0.835, 0.6792, 0.6157], ["Si", 0.8326, 0.1732, 0.616], ["C", 0.166, 0.6814, 0.6013], ["C", 0.334, 0.0172, 0.6006], ["C", 0.1644, 0.178, 0.5993], ["C", 0.3301, 0.5114, 0.6003], ["C", 0.4955, 0.849, 0.6017], ["C", 0.5064, 0.3499, 0.6015], ["C", 0.6663, 0.6806, 0.6027], ["C", 0.8297, 0.0082, 0.6002], ["C", 0.6685, 0.1784, 0.6025], ["C", 0.8358, 0.5119, 0.6018], ["C", 0.998, 0.8439, 0.6003], ["C", 0.9972, 0.344, 0.6021], ["Si", 0.1665, 0.669, 0.5587], ["Si", 0.3338, 0.0026, 0.5585], ["Si", 0.1662, 0.1682, 0.5578], ["Si", 0.3327, 0.5018, 0.5583], ["Si", 0.4991, 0.8366, 0.5591], ["Si", 0.5018, 0.3364, 0.5588], ["Si", 0.6667, 0.6693, 0.5592], ["Si", 0.8322, 0.0008, 0.5583], ["Si", 0.6668, 0.1682, 0.5592], ["Si", 0.8337, 0.5017, 0.5591], ["Si", 0.9995, 0.8347, 0.5583], ["Si", 0.9992, 0.3351, 0.559], ["C", 0.1667, 0.5, 0.5444], ["C", 0.3333, 0.8333, 0.5444], ["C", 0.1667, 1.0, 0.5444], ["C", 0.3333, 0.3333, 0.5444], ["C", 0.5, 0.6667, 0.5444], ["C", 0.5, 0.1667, 0.5444], ["C", 0.6667, 0.5, 0.5444], ["C", 0.8333, 0.8333, 0.5444], ["C", 0.6667, 1.0, 0.5444], ["C", 0.8333, 0.3333, 0.5444], ["C", 0.0, 0.6667, 0.5444], ["C", 0.0, 0.1667, 0.5444], ["Si", 0.1667, 0.5, 0.5019], ["Si", 0.3333, 0.8333, 0.5019], ["Si", 0.1667, 1.0, 0.5019], ["Si", 0.3333, 0.3333, 0.5019], ["Si", 0.5, 0.6667, 0.5019], ["Si", 0.5, 0.1667, 0.5019], ["Si", 0.6667, 0.5, 0.5019], ["Si", 0.8333, 0.8333, 0.5019], ["Si", 0.6667, 1.0, 0.5019], ["Si", 0.8333, 0.3333, 0.5019], ["Si", 0.0, 0.6667, 0.5019], ["Si", 0.0, 0.1667, 0.5019], ["C", 0.1667, 0.6667, 0.4877], ["C", 0.3333, 0.0, 0.4877], ["C", 0.1667, 0.1667, 0.4877], ["C", 0.3333, 0.5, 0.4877], ["C", 0.5, 0.8333, 0.4877], ["C", 0.5, 0.3333, 0.4877], ["C", 0.6667, 0.6667, 0.4877], ["C", 0.8333, 0.0, 0.4877], ["C", 0.6667, 0.1667, 0.4877], ["C", 0.8333, 0.5, 0.4877], ["C", 0.0, 0.8333, 0.4877], ["C", 0.0, 0.3333, 0.4877], ["Si", 0.1667, 0.6667, 0.4454], ["Si", 0.3333, 0.0, 0.4454], ["Si", 0.1667, 0.1667, 0.4454], ["Si", 0.3333, 0.5, 0.4454], ["Si", 0.5, 0.8333, 0.4454], ["Si", 0.5, 0.3333, 0.4454], ["Si", 0.6667, 0.6667, 0.4454], ["Si", 0.8333, 0.0, 0.4454], ["Si", 0.6667, 0.1667, 0.4454], ["Si", 0.8333, 0.5, 0.4454], ["Si", 0.0, 0.8333, 0.4454], ["Si", 0.0, 0.3333, 0.4454], ["C", 1.0, 0.5, 0.4314], ["C", 0.1667, 0.8333, 0.4314], ["C", 0.0, 0.0, 0.4314], ["C", 0.1667, 0.3333, 0.4314], ["C", 0.3333, 0.6667, 0.4314], ["C", 0.3333, 0.1667, 0.4314], ["C", 0.5, 0.5, 0.4314], ["C", 0.6667, 0.8333, 0.4314], ["C", 0.5, 1.0, 0.4314], ["C", 0.6667, 0.3333, 0.4314], ["C", 0.8333, 0.6667, 0.4314], ["C", 0.8333, 0.1667, 0.4314], ["Si", 1.0, 0.5, 0.3889], ["Si", 0.1667, 0.8333, 0.3889], ["Si", 0.0, 0.0, 0.3889], ["Si", 0.1667, 0.3333, 0.3889], ["Si", 0.3333, 0.6667, 0.3889], ["Si", 0.3333, 0.1667, 0.3889], ["Si", 0.5, 0.5, 0.3889], ["Si", 0.6667, 0.8333, 0.3889], ["Si", 0.5, 1.0, 0.3889], ["Si", 0.6667, 0.3333, 0.3889], ["Si", 0.8333, 0.6667, 0.3889], ["Si", 0.8333, 0.1667, 0.3889], ["C", 0.1667, 0.6667, 0.3747], ["C", 0.3333, 0.0, 0.3747], ["C", 0.1667, 0.1667, 0.3747], ["C", 0.3333, 0.5, 0.3747], ["C", 0.5, 0.8333, 0.3747], ["C", 0.5, 0.3333, 0.3747], ["C", 0.6667, 0.6667, 0.3747], ["C", 0.8333, 0.0, 0.3747], ["C", 0.6667, 0.1667, 0.3747], ["C", 0.8333, 0.5, 0.3747], ["C", 0.0, 0.8333, 0.3747], ["C", 0.0, 0.3333, 0.3747], ["H", 0.1667, 0.6667, 0.3507], ["H", 0.3333, 0.0, 0.3507], ["H", 0.1667, 0.1667, 0.3507], ["H", 0.3333, 0.5, 0.3507], ["H", 0.5, 0.8333, 0.3507], ["H", 0.5, 0.3333, 0.3507], ["H", 0.6667, 0.6667, 0.3507], ["H", 0.8333, 0.0, 0.3507], ["H", 0.6667, 0.1667, 0.3507], ["H", 0.8333, 0.5, 0.3507], ["H", 0.0, 0.8333, 0.3507], ["H", 0.0, 0.3333, 0.3507], ["Si", 0.0013, 0.4872, 1.0], ["Si", 0.1657, 0.8218, 0.0017], ["Si", 0.004, 0.9865, 0.9998], ["Si", 0.1789, 0.3273, 0.9997], ["Si", 0.3327, 0.6548, 0.003], ["Si", 0.3384, 0.1607, 0.9985], ["Si", 0.5074, 0.5003, 0.0016], ["Si", 0.6745, 0.827, 0.9995], ["Si", 0.4909, 0.9818, 0.9934], ["Si", 0.6674, 0.3291, 0.0], ["Si", 0.8384, 0.6568, 0.0016], ["Si", 0.8448, 0.1575, 0.9973], ["C", 0.1664, 0.657, 0.0155], ["C", 0.3358, 0.9928, 0.0127], ["C", 0.1701, 0.1578, 0.0128], ["C", 0.3378, 0.4921, 0.0157], ["C", 0.5034, 0.8273, 0.0123], ["C", 0.5016, 0.3284, 0.0144], ["C", 0.6746, 0.6626, 0.0152], ["C", 0.8383, 0.9935, 0.014], ["C", 0.6676, 0.1557, 0.0088], ["C", 0.8369, 0.4912, 0.0147], ["C", 0.0023, 0.8242, 0.0154], ["C", 0.0079, 0.3252, 0.0134], ["Si", 0.166, 0.665, 0.0572], ["Si", 0.3349, 0.9993, 0.0557], ["Si", 0.1672, 0.1653, 0.056], ["Si", 0.3336, 0.4984, 0.0574], ["Si", 0.5012, 0.8339, 0.0556], ["Si", 0.5001, 0.3324, 0.0565], ["Si", 0.6682, 0.6664, 0.057], ["Si", 0.8342, 0.9994, 0.0562], ["Si", 0.666, 0.1633, 0.0546], ["Si", 0.8339, 0.4987, 0.0569], ["Si", 0.0001, 0.8321, 0.0572], ["Si", 0.0015, 0.3318, 0.0562], ["C", 0.1667, 0.5, 0.0705], ["C", 0.3333, 0.8333, 0.0705], ["C", 0.1667, 1.0, 0.0705], ["C", 0.3333, 0.3333, 0.0705], ["C", 0.5, 0.6667, 0.0705], ["C", 0.5, 0.1667, 0.0705], ["C", 0.6667, 0.5, 0.0705], ["C", 0.8333, 0.8333, 0.0705], ["C", 0.6667, 1.0, 0.0705], ["C", 0.8333, 0.3333, 0.0705], ["C", 0.0, 0.6667, 0.0705], ["C", 0.0, 0.1667, 0.0705], ["Si", 0.1667, 0.5, 0.113], ["Si", 0.3333, 0.8333, 0.113], ["Si", 0.1667, 1.0, 0.113], ["Si", 0.3333, 0.3333, 0.113], ["Si", 0.5, 0.6667, 0.113], ["Si", 0.5, 0.1667, 0.113], ["Si", 0.6667, 0.5, 0.113], ["Si", 0.8333, 0.8333, 0.113], ["Si", 0.6667, 1.0, 0.113], ["Si", 0.8333, 0.3333, 0.113], ["Si", 0.0, 0.6667, 0.113], ["Si", 0.0, 0.1667, 0.113], ["C", 0.1667, 0.6667, 0.1271], ["C", 0.3333, 0.0, 0.1271], ["C", 0.1667, 0.1667, 0.1271], ["C", 0.3333, 0.5, 0.1271], ["C", 0.5, 0.8333, 0.1271], ["C", 0.5, 0.3333, 0.1271], ["C", 0.6667, 0.6667, 0.1271], ["C", 0.8333, 0.0, 0.1271], ["C", 0.6667, 0.1667, 0.1271], ["C", 0.8333, 0.5, 0.1271], ["C", 0.0, 0.8333, 0.1271], ["C", 0.0, 0.3333, 0.1271], ["Si", 0.1667, 0.6667, 0.1695], ["Si", 0.3333, 0.0, 0.1695], ["Si", 0.1667, 0.1667, 0.1695], ["Si", 0.3333, 0.5, 0.1695], ["Si", 0.5, 0.8333, 0.1695], ["Si", 0.5, 0.3333, 0.1695], ["Si", 0.6667, 0.6667, 0.1695], ["Si", 0.8333, 0.0, 0.1695], ["Si", 0.6667, 0.1667, 0.1695], ["Si", 0.8333, 0.5, 0.1695], ["Si", 0.0, 0.8333, 0.1695], ["Si", 0.0, 0.3333, 0.1695], ["C", 1.0, 0.5, 0.1835], ["C", 0.1667, 0.8333, 0.1835], ["C", 0.0, 0.0, 0.1835], ["C", 0.1667, 0.3333, 0.1835], ["C", 0.3333, 0.6667, 0.1835], ["C", 0.3333, 0.1667, 0.1835], ["C", 0.5, 0.5, 0.1835], ["C", 0.6667, 0.8333, 0.1835], ["C", 0.5, 1.0, 0.1835], ["C", 0.6667, 0.3333, 0.1835], ["C", 0.8333, 0.6667, 0.1835], ["C", 0.8333, 0.1667, 0.1835], ["Si", 1.0, 0.5, 0.226], ["Si", 0.1667, 0.8333, 0.226], ["Si", 0.0, 0.0, 0.226], ["Si", 0.1667, 0.3333, 0.226], ["Si", 0.3333, 0.6667, 0.226], ["Si", 0.3333, 0.1667, 0.226], ["Si", 0.5, 0.5, 0.226], ["Si", 0.6667, 0.8333, 0.226], ["Si", 0.5, 1.0, 0.226], ["Si", 0.6667, 0.3333, 0.226], ["Si", 0.8333, 0.6667, 0.226], ["Si", 0.8333, 0.1667, 0.226], ["C", 0.1667, 0.6667, 0.2401], ["C", 0.3333, 0.0, 0.2401], ["C", 0.1667, 0.1667, 0.2401], ["C", 0.3333, 0.5, 0.2401], ["C", 0.5, 0.8333, 0.2401], ["C", 0.5, 0.3333, 0.2401], ["C", 0.6667, 0.6667, 0.2401], ["C", 0.8333, 0.0, 0.2401], ["C", 0.6667, 0.1667, 0.2401], ["C", 0.8333, 0.5, 0.2401], ["C", 0.0, 0.8333, 0.2401], ["C", 0.0, 0.3333, 0.2401], ["H", 0.1667, 0.6667, 0.2641], ["H", 0.3333, 0.0, 0.2641], ["H", 0.1667, 0.1667, 0.2641], ["H", 0.3333, 0.5, 0.2641], ["H", 0.5, 0.8333, 0.2641], ["H", 0.5, 0.3333, 0.2641], ["H", 0.6667, 0.6667, 0.2641], ["H", 0.8333, 0.0, 0.2641], ["H", 0.6667, 0.1667, 0.2641], ["H", 0.8333, 0.5, 0.2641], ["H", 0.0, 0.8333, 0.2641], ["H", 0.0, 0.3333, 0.2641], ["Si", 0.9992, 0.8617, 0.6659], ["N", 0.3005, 0.971, 0.8943], ["Si", 0.1675, 0.7922, 0.8933], ["N", 0.5693, 0.6467, 0.8098], ["Si", 0.7145, 0.9551, 0.8875], ["Si", 0.7181, 0.011, 0.6783], ["N", 0.3305, 0.2203, 0.7576], ["N", 0.8417, 0.1515, 0.6547], ["N", 0.3715, 0.6541, 0.8526], ["Si", 0.0072, 0.9383, 0.8181], ["Si", 0.9317, 0.9807, 0.7163], ["N", 0.0645, 0.3468, 0.9095], ["N", 0.0631, 0.3521, 0.764], ["Si", 0.4822, 0.92, 0.7832], ["N", 0.0114, 0.0482, 0.7516], ["N", 0.4718, 0.5221, 0.6535], ["Si", 0.6806, 0.6657, 0.9472], ["N", 0.6673, 0.1183, 0.7018], ["N", 0.5472, 0.3114, 0.8094], ["Si", 0.1399, 0.7776, 0.7813], ["N", 0.5034, 0.4735, 0.86], ["Si", 0.2095, 0.0621, 0.8806], ["N", 0.5625, 0.3044, 0.7104], ["Si", 0.4493, 0.9795, 0.9156], ["N", 0.367, 0.5511, 0.7594], ["Si", 0.1677, 0.0702, 0.7677], ["N", 0.2562, 0.719, 0.9119], ["N", 0.8627, 0.6883, 0.6548], ["Si", 0.2795, 0.7619, 0.9493], ["N", 0.6874, 0.6362, 0.9097], ["N", 0.8899, 0.1491, 0.959], ["N", 0.4348, 0.929, 0.9548], ["Si", 0.641, 0.0807, 0.7412], ["N", 0.2054, 0.3452, 0.9581], ["Si", 0.4525, 0.3441, 0.7823], ["N", 0.1545, 0.1257, 0.9083], ["N", 0.0073, 0.7784, 0.9087], ["N", 0.8396, 0.9335, 0.9085], ["N", 0.8523, 0.6398, 0.8608], ["N", 0.1743, 0.915, 0.7565], ["N", 0.1613, 0.5204, 0.7086], ["N", 0.1621, 0.7495, 0.7041], ["N", 0.0025, 0.8794, 0.7041], ["Si", 0.166, 0.9015, 0.7178], ["Si", 0.3581, 0.5258, 0.9474], ["N", 0.0008, 0.9557, 0.9612], ["Si", 0.5161, 0.5048, 0.8981], ["Si", 0.9715, 0.2823, 0.8792], ["N", 0.8638, 0.5254, 0.7099], ["N", 0.6278, 0.8515, 0.6547], ["Si", 0.517, 0.2644, 0.94], ["N", 0.0186, 0.5449, 0.6561], ["Si", 0.4399, 0.5485, 0.8355], ["Si", 0.3818, 0.2446, 0.7199], ["Si", 0.18, 0.6323, 0.6772], ["N", 0.9501, 0.4212, 0.8615], ["Si", 0.1997, 0.2333, 0.8312], ["Si", 0.8353, 0.7781, 0.8871], ["N", 0.0271, 0.7881, 0.8075], ["Si", 0.8651, 0.9806, 0.9451], ["N", 0.7526, 0.9176, 0.7061], ["Si", 0.8577, 0.5309, 0.6705], ["N", 0.3548, 0.1767, 0.9602], ["N", 0.8558, 0.3339, 0.8056], ["N", 0.5611, 0.1083, 0.7741], ["N", 0.3266, 0.3643, 0.7058], ["Si", 0.255, 0.6887, 0.8308], ["Si", 0.8322, 0.4687, 0.9454], ["Si", 0.9418, 0.4252, 0.7733], ["Si", 0.6757, 0.2709, 0.7918], ["N", 0.3363, 0.2123, 0.6523], ["N", 0.6673, 0.3578, 0.9623], ["Si", 0.0163, 0.7521, 0.845], ["N", 0.5293, 0.8895, 0.8966], ["N", 0.8073, 0.4197, 0.9089], ["Si", 0.7009, 0.4341, 0.733], ["Si", 0.0111, 0.8086, 0.9461], ["N", 0.9721, 0.4487, 0.9615], ["Si", 0.4856, 0.6848, 0.6674], ["N", 0.2987, 0.0681, 0.7042], ["N", 0.474, 0.6689, 0.7055], ["N", 0.5144, 0.5417, 0.9639], ["N", 0.6822, 0.7821, 0.7567], ["N", 0.1518, 0.5226, 0.8113], ["Si", 0.3198, 0.5189, 0.7208], ["Si", 0.5976, 0.8106, 0.7271], ["Si", 0.6105, 0.2187, 0.681], ["N", 0.1422, 0.0969, 0.8044], ["Si", 0.3188, 0.0538, 0.6663], ["N", 0.1441, 0.7897, 0.9634], ["N", 0.0482, 0.6077, 0.7622], ["Si", 0.0001, 0.3793, 0.8293], ["N", 0.0401, 0.9241, 0.857], ["N", 0.8407, 0.648, 0.9601], ["N", 0.4461, 0.3467, 0.918], ["N", 0.1549, 0.7284, 0.8561], ["N", 0.486, 0.0735, 0.6559], ["N", 0.171, 0.8947, 0.6526], ["Si", 0.9812, 0.1923, 0.7441], ["Si", 0.5042, 0.3139, 0.848], ["Si", 0.68, 0.8221, 0.8254], ["N", 0.8458, 0.914, 0.8072], ["N", 0.1588, 0.3271, 0.6532], ["N", 0.7082, 0.8306, 0.9612], ["N", 0.8022, 0.0987, 0.7562], ["N", 0.3133, 0.1945, 0.8534], ["N", 0.6176, 0.9181, 0.804], ["Si", 0.0075, 0.1762, 0.6677], ["N", 0.9927, 0.0114, 0.6526], ["Si", 0.3945, 0.7073, 0.8918], ["N", 0.9986, 0.164, 0.7056], ["Si", 0.7596, 0.9476, 0.7786], ["Si", 0.0521, 0.5943, 0.7241], ["Si", 0.5608, 0.6203, 0.7713], ["Si", 0.0209, 0.3215, 0.9443], ["Si", 0.8253, 0.4745, 0.8716], ["N", 0.7683, 0.3665, 0.7588], ["N", 0.3074, 0.8095, 0.7989], ["N", 0.3264, 0.6799, 0.6545], ["N", 0.4048, 0.5719, 0.9104], ["Si", 0.6967, 0.2404, 0.8938], ["N", 0.5146, 0.897, 0.7442], ["N", 0.7103, 0.367, 0.6566], ["Si", 0.3264, 0.3582, 0.6671], ["N", 0.7112, 0.8259, 0.8624], ["N", 0.6515, 0.3165, 0.864], ["N", 0.5631, 0.1582, 0.9186], ["Si", 0.2675, 0.231, 0.9336], ["N", 0.5845, 0.48, 0.7584], ["N", 0.784, 0.1441, 0.8835], ["N", 0.0605, 0.2643, 0.8451], ["N", 0.3213, 0.3918, 0.8087], ["Si", 0.2254, 0.4584, 0.7839], ["N", 0.307, 0.6339, 0.9651]]}, "structure_after_r2scan": {"lattice_angstrom": [[9.228, 5.328, 0.0], [-9.228, 5.328, 0.0], [0.0, 0.0, 44.569]], "sites_fractional": [["Si", 0.0042, 0.5139, 0.6167], ["Si", 0.1673, 0.8509, 0.6144], ["Si", 0.9968, 0.009, 0.6134], ["Si", 0.1628, 0.3406, 0.614], ["Si", 0.3282, 0.6773, 0.6149], ["Si", 0.3334, 0.1858, 0.6133], ["Si", 0.4971, 0.5119, 0.6149], ["Si", 0.66, 0.8461, 0.6158], ["Si", 0.4972, 0.0213, 0.6173], ["Si", 0.6738, 0.3458, 0.6172], ["Si", 0.8346, 0.6764, 0.6155], ["Si", 0.8315, 0.1701, 0.6159], ["C", 0.1655, 0.6792, 0.6012], ["C", 0.3335, 0.0147, 0.6005], ["C", 0.1638, 0.1754, 0.5992], ["C", 0.3296, 0.5087, 0.6002], ["C", 0.4948, 0.8462, 0.6016], ["C", 0.5059, 0.3472, 0.6015], ["C", 0.6661, 0.6779, 0.6025], ["C", 0.829, 0.0058, 0.6001], ["C", 0.6681, 0.1763, 0.6023], ["C", 0.8356, 0.5098, 0.6016], ["C", 0.9978, 0.8418, 0.6001], ["C", 0.9965, 0.3416, 0.6021], ["Si", 0.1664, 0.6686, 0.5586], ["Si", 0.3337, 0.0021, 0.5583], ["Si", 0.1661, 0.1677, 0.5578], ["Si", 0.3323, 0.5012, 0.5583], ["Si", 0.4988, 0.8361, 0.559], ["Si", 0.5018, 0.336, 0.5587], ["Si", 0.6667, 0.6687, 0.5591], ["Si", 0.8319, 0.0003, 0.5582], ["Si", 0.6668, 0.1678, 0.5592], ["Si", 0.8337, 0.5012, 0.5589], ["Si", 0.9994, 0.8344, 0.5581], ["Si", 0.999, 0.3346, 0.559], ["C", 0.1667, 0.5, 0.5444], ["C", 0.3333, 0.8333, 0.5444], ["C", 0.1667, 1.0, 0.5444], ["C", 0.3333, 0.3333, 0.5444], ["C", 0.5, 0.6667, 0.5444], ["C", 0.5, 0.1667, 0.5444], ["C", 0.6667, 0.5, 0.5444], ["C", 0.8333, 0.8333, 0.5444], ["C", 0.6667, 1.0, 0.5444], ["C", 0.8333, 0.3333, 0.5444], ["C", 0.0, 0.6667, 0.5444], ["C", 0.0, 0.1667, 0.5444], ["Si", 0.1667, 0.5, 0.5019], ["Si", 0.3333, 0.8333, 0.5019], ["Si", 0.1667, 1.0, 0.5019], ["Si", 0.3333, 0.3333, 0.5019], ["Si", 0.5, 0.6667, 0.5019], ["Si", 0.5, 0.1667, 0.5019], ["Si", 0.6667, 0.5, 0.5019], ["Si", 0.8333, 0.8333, 0.5019], ["Si", 0.6667, 1.0, 0.5019], ["Si", 0.8333, 0.3333, 0.5019], ["Si", 0.0, 0.6667, 0.5019], ["Si", 0.0, 0.1667, 0.5019], ["C", 0.1667, 0.6667, 0.4877], ["C", 0.3333, 0.0, 0.4877], ["C", 0.1667, 0.1667, 0.4877], ["C", 0.3333, 0.5, 0.4877], ["C", 0.5, 0.8333, 0.4877], ["C", 0.5, 0.3333, 0.4877], ["C", 0.6667, 0.6667, 0.4877], ["C", 0.8333, 0.0, 0.4877], ["C", 0.6667, 0.1667, 0.4877], ["C", 0.8333, 0.5, 0.4877], ["C", 0.0, 0.8333, 0.4877], ["C", 0.0, 0.3333, 0.4877], ["Si", 0.1667, 0.6667, 0.4454], ["Si", 0.3333, 0.0, 0.4454], ["Si", 0.1667, 0.1667, 0.4454], ["Si", 0.3333, 0.5, 0.4454], ["Si", 0.5, 0.8333, 0.4454], ["Si", 0.5, 0.3333, 0.4454], ["Si", 0.6667, 0.6667, 0.4454], ["Si", 0.8333, 0.0, 0.4454], ["Si", 0.6667, 0.1667, 0.4454], ["Si", 0.8333, 0.5, 0.4454], ["Si", 0.0, 0.8333, 0.4454], ["Si", 0.0, 0.3333, 0.4454], ["C", 1.0, 0.5, 0.4314], ["C", 0.1667, 0.8333, 0.4314], ["C", 0.0, 0.0, 0.4314], ["C", 0.1667, 0.3333, 0.4314], ["C", 0.3333, 0.6667, 0.4314], ["C", 0.3333, 0.1667, 0.4314], ["C", 0.5, 0.5, 0.4314], ["C", 0.6667, 0.8333, 0.4314], ["C", 0.5, 1.0, 0.4314], ["C", 0.6667, 0.3333, 0.4314], ["C", 0.8333, 0.6667, 0.4314], ["C", 0.8333, 0.1667, 0.4314], ["Si", 1.0, 0.5, 0.3889], ["Si", 0.1667, 0.8333, 0.3889], ["Si", 0.0, 0.0, 0.3889], ["Si", 0.1667, 0.3333, 0.3889], ["Si", 0.3333, 0.6667, 0.3889], ["Si", 0.3333, 0.1667, 0.3889], ["Si", 0.5, 0.5, 0.3889], ["Si", 0.6667, 0.8333, 0.3889], ["Si", 0.5, 1.0, 0.3889], ["Si", 0.6667, 0.3333, 0.3889], ["Si", 0.8333, 0.6667, 0.3889], ["Si", 0.8333, 0.1667, 0.3889], ["C", 0.1667, 0.6667, 0.3747], ["C", 0.3333, 0.0, 0.3747], ["C", 0.1667, 0.1667, 0.3747], ["C", 0.3333, 0.5, 0.3747], ["C", 0.5, 0.8333, 0.3747], ["C", 0.5, 0.3333, 0.3747], ["C", 0.6667, 0.6667, 0.3747], ["C", 0.8333, 0.0, 0.3747], ["C", 0.6667, 0.1667, 0.3747], ["C", 0.8333, 0.5, 0.3747], ["C", 0.0, 0.8333, 0.3747], ["C", 0.0, 0.3333, 0.3747], ["H", 0.1667, 0.6667, 0.3507], ["H", 0.3333, 0.0, 0.3507], ["H", 0.1667, 0.1667, 0.3507], ["H", 0.3333, 0.5, 0.3507], ["H", 0.5, 0.8333, 0.3507], ["H", 0.5, 0.3333, 0.3507], ["H", 0.6667, 0.6667, 0.3507], ["H", 0.8333, 0.0, 0.3507], ["H", 0.6667, 0.1667, 0.3507], ["H", 0.8333, 0.5, 0.3507], ["H", 0.0, 0.8333, 0.3507], ["H", 0.0, 0.3333, 0.3507], ["Si", 0.9984, 0.4848, 0.9997], ["Si", 0.1635, 0.8199, 0.0016], ["Si", 0.0021, 0.9847, 0.9996], ["Si", 0.1764, 0.3256, 0.9995], ["Si", 0.3307, 0.6529, 0.0028], ["Si", 0.3361, 0.1588, 0.9987], ["Si", 0.5046, 0.4982, 0.0015], ["Si", 0.6719, 0.8252, 0.9994], ["Si", 0.4879, 0.9794, 0.9936], ["Si", 0.6647, 0.3267, 0.9999], ["Si", 0.8356, 0.6548, 0.0014], ["Si", 0.8417, 0.1549, 0.9972], ["C", 0.1646, 0.6553, 0.0154], ["C", 0.3334, 0.991, 0.0128], ["C", 0.1679, 0.1564, 0.0127], ["C", 0.3353, 0.4903, 0.0157], ["C", 0.5013, 0.8251, 0.0124], ["C", 0.4996, 0.3267, 0.0144], ["C", 0.6722, 0.6608, 0.0151], ["C", 0.8365, 0.9915, 0.014], ["C", 0.6657, 0.1542, 0.0089], ["C", 0.8346, 0.4896, 0.0146], ["C", 1.0, 0.8222, 0.0153], ["C", 0.0056, 0.3234, 0.0132], ["Si", 0.1656, 0.6645, 0.057], ["Si", 0.3342, 0.9988, 0.0557], ["Si", 0.1667, 0.1651, 0.0559], ["Si", 0.3332, 0.4979, 0.0572], ["Si", 0.5008, 0.8334, 0.0556], ["Si", 0.4997, 0.3322, 0.0565], ["Si", 0.668, 0.666, 0.0569], ["Si", 0.8339, 0.999, 0.0561], ["Si", 0.6656, 0.163, 0.0546], ["Si", 0.8337, 0.4986, 0.0567], ["Si", 0.9997, 0.8316, 0.057], ["Si", 0.0013, 0.3316, 0.056], ["C", 0.1667, 0.5, 0.0705], ["C", 0.3333, 0.8333, 0.0705], ["C", 0.1667, 1.0, 0.0705], ["C", 0.3333, 0.3333, 0.0705], ["C", 0.5, 0.6667, 0.0705], ["C", 0.5, 0.1667, 0.0705], ["C", 0.6667, 0.5, 0.0705], ["C", 0.8333, 0.8333, 0.0705], ["C", 0.6667, 1.0, 0.0705], ["C", 0.8333, 0.3333, 0.0705], ["C", 0.0, 0.6667, 0.0705], ["C", 0.0, 0.1667, 0.0705], ["Si", 0.1667, 0.5, 0.113], ["Si", 0.3333, 0.8333, 0.113], ["Si", 0.1667, 1.0, 0.113], ["Si", 0.3333, 0.3333, 0.113], ["Si", 0.5, 0.6667, 0.113], ["Si", 0.5, 0.1667, 0.113], ["Si", 0.6667, 0.5, 0.113], ["Si", 0.8333, 0.8333, 0.113], ["Si", 0.6667, 1.0, 0.113], ["Si", 0.8333, 0.3333, 0.113], ["Si", 0.0, 0.6667, 0.113], ["Si", 0.0, 0.1667, 0.113], ["C", 0.1667, 0.6667, 0.1271], ["C", 0.3333, 0.0, 0.1271], ["C", 0.1667, 0.1667, 0.1271], ["C", 0.3333, 0.5, 0.1271], ["C", 0.5, 0.8333, 0.1271], ["C", 0.5, 0.3333, 0.1271], ["C", 0.6667, 0.6667, 0.1271], ["C", 0.8333, 0.0, 0.1271], ["C", 0.6667, 0.1667, 0.1271], ["C", 0.8333, 0.5, 0.1271], ["C", 0.0, 0.8333, 0.1271], ["C", 0.0, 0.3333, 0.1271], ["Si", 0.1667, 0.6667, 0.1695], ["Si", 0.3333, 0.0, 0.1695], ["Si", 0.1667, 0.1667, 0.1695], ["Si", 0.3333, 0.5, 0.1695], ["Si", 0.5, 0.8333, 0.1695], ["Si", 0.5, 0.3333, 0.1695], ["Si", 0.6667, 0.6667, 0.1695], ["Si", 0.8333, 0.0, 0.1695], ["Si", 0.6667, 0.1667, 0.1695], ["Si", 0.8333, 0.5, 0.1695], ["Si", 0.0, 0.8333, 0.1695], ["Si", 0.0, 0.3333, 0.1695], ["C", 1.0, 0.5, 0.1835], ["C", 0.1667, 0.8333, 0.1835], ["C", 0.0, 0.0, 0.1835], ["C", 0.1667, 0.3333, 0.1835], ["C", 0.3333, 0.6667, 0.1835], ["C", 0.3333, 0.1667, 0.1835], ["C", 0.5, 0.5, 0.1835], ["C", 0.6667, 0.8333, 0.1835], ["C", 0.5, 1.0, 0.1835], ["C", 0.6667, 0.3333, 0.1835], ["C", 0.8333, 0.6667, 0.1835], ["C", 0.8333, 0.1667, 0.1835], ["Si", 1.0, 0.5, 0.226], ["Si", 0.1667, 0.8333, 0.226], ["Si", 0.0, 0.0, 0.226], ["Si", 0.1667, 0.3333, 0.226], ["Si", 0.3333, 0.6667, 0.226], ["Si", 0.3333, 0.1667, 0.226], ["Si", 0.5, 0.5, 0.226], ["Si", 0.6667, 0.8333, 0.226], ["Si", 0.5, 1.0, 0.226], ["Si", 0.6667, 0.3333, 0.226], ["Si", 0.8333, 0.6667, 0.226], ["Si", 0.8333, 0.1667, 0.226], ["C", 0.1667, 0.6667, 0.2401], ["C", 0.3333, 0.0, 0.2401], ["C", 0.1667, 0.1667, 0.2401], ["C", 0.3333, 0.5, 0.2401], ["C", 0.5, 0.8333, 0.2401], ["C", 0.5, 0.3333, 0.2401], ["C", 0.6667, 0.6667, 0.2401], ["C", 0.8333, 0.0, 0.2401], ["C", 0.6667, 0.1667, 0.2401], ["C", 0.8333, 0.5, 0.2401], ["C", 0.0, 0.8333, 0.2401], ["C", 0.0, 0.3333, 0.2401], ["H", 0.1667, 0.6667, 0.2641], ["H", 0.3333, 0.0, 0.2641], ["H", 0.1667, 0.1667, 0.2641], ["H", 0.3333, 0.5, 0.2641], ["H", 0.5, 0.8333, 0.2641], ["H", 0.5, 0.3333, 0.2641], ["H", 0.6667, 0.6667, 0.2641], ["H", 0.8333, 0.0, 0.2641], ["H", 0.6667, 0.1667, 0.2641], ["H", 0.8333, 0.5, 0.2641], ["H", 0.0, 0.8333, 0.2641], ["H", 0.0, 0.3333, 0.2641], ["Si", 0.9984, 0.8585, 0.6657], ["N", 0.2957, 0.9651, 0.8937], ["Si", 0.1625, 0.7863, 0.8928], ["N", 0.5633, 0.6415, 0.8096], ["Si", 0.709, 0.9501, 0.8873], ["Si", 0.7157, 0.0062, 0.6782], ["N", 0.3271, 0.2144, 0.7573], ["N", 0.8401, 0.1467, 0.6546], ["N", 0.3658, 0.6484, 0.8523], ["Si", 0.003, 0.9338, 0.8179], ["Si", 0.9279, 0.9741, 0.7161], ["N", 0.0582, 0.3394, 0.9093], ["N", 0.0594, 0.3466, 0.7636], ["Si", 0.4776, 0.9145, 0.7828], ["N", 0.0082, 0.0423, 0.7513], ["N", 0.4698, 0.5181, 0.6533], ["Si", 0.6764, 0.6627, 0.9471], ["N", 0.6641, 0.1129, 0.7016], ["N", 0.5434, 0.3063, 0.8092], ["Si", 0.1353, 0.7719, 0.7809], ["N", 0.4977, 0.4676, 0.8599], ["Si", 0.206, 0.0579, 0.8805], ["N", 0.5602, 0.3002, 0.7099], ["Si", 0.4433, 0.9738, 0.9153], ["N", 0.3629, 0.5453, 0.7591], ["Si", 0.164, 0.0643, 0.7674], ["N", 0.2528, 0.7153, 0.9117], ["N", 0.8636, 0.6848, 0.6545], ["Si", 0.2757, 0.7581, 0.9492], ["N", 0.6816, 0.6314, 0.9096], ["N", 0.8877, 0.1455, 0.9591], ["N", 0.4306, 0.9249, 0.955], ["Si", 0.6387, 0.0766, 0.741], ["N", 0.2021, 0.3419, 0.9579], ["Si", 0.4486, 0.3376, 0.782], ["N", 0.1507, 0.1204, 0.9082], ["N", 0.003, 0.7724, 0.9086], ["N", 0.8343, 0.9279, 0.9083], ["N", 0.8473, 0.6348, 0.8607], ["N", 0.1704, 0.9094, 0.7562], ["N", 0.1597, 0.5166, 0.7085], ["N", 0.16, 0.7449, 0.7039], ["N", 0.0008, 0.8753, 0.7038], ["Si", 0.1638, 0.8968, 0.7176], ["Si", 0.3537, 0.5215, 0.9471], ["N", 0.9966, 0.9509, 0.961], ["Si", 0.5104, 0.4995, 0.8979], ["Si", 0.9652, 0.2755, 0.879], ["N", 0.8616, 0.5201, 0.7097], ["N", 0.6267, 0.8467, 0.6546], ["Si", 0.5126, 0.2601, 0.9399], ["N", 0.0178, 0.5412, 0.6559], ["Si", 0.435, 0.5429, 0.8352], ["Si", 0.3795, 0.2397, 0.7197], ["Si", 0.1785, 0.6278, 0.677], ["N", 0.9447, 0.4151, 0.8612], ["Si", 0.1955, 0.2276, 0.8309], ["Si", 0.8278, 0.7715, 0.8869], ["N", 0.023, 0.7836, 0.8071], ["Si", 0.8622, 0.9774, 0.9449], ["N", 0.7491, 0.9116, 0.7059], ["Si", 0.8573, 0.5276, 0.6702], ["N", 0.3511, 0.174, 0.9603], ["N", 0.8522, 0.3286, 0.8052], ["N", 0.5578, 0.1029, 0.7739], ["N", 0.325, 0.3599, 0.7056], ["Si", 0.2492, 0.6827, 0.8305], ["Si", 0.8278, 0.4653, 0.9451], ["Si", 0.938, 0.4194, 0.773], ["Si", 0.672, 0.2659, 0.7916], ["N", 0.3349, 0.2088, 0.6522], ["N", 0.663, 0.3549, 0.9621], ["Si", 0.0107, 0.7467, 0.8445], ["N", 0.5242, 0.884, 0.8963], ["N", 0.8013, 0.415, 0.9087], ["Si", 0.6979, 0.4293, 0.7326], ["Si", 0.0078, 0.805, 0.9459], ["N", 0.9664, 0.4439, 0.9613], ["Si", 0.484, 0.6801, 0.6673], ["N", 0.2974, 0.0634, 0.704], ["N", 0.471, 0.6633, 0.7053], ["N", 0.5106, 0.5399, 0.9638], ["N", 0.6784, 0.7763, 0.7565], ["N", 0.1469, 0.5163, 0.8108], ["Si", 0.3166, 0.5134, 0.7206], ["Si", 0.5942, 0.8047, 0.7268], ["Si", 0.6101, 0.2155, 0.6807], ["N", 0.1381, 0.0921, 0.804], ["Si", 0.3181, 0.0507, 0.6661], ["N", 0.1403, 0.7859, 0.9633], ["N", 0.0433, 0.602, 0.7619], ["Si", 0.9956, 0.3733, 0.8291], ["N", 0.0372, 0.9196, 0.8566], ["N", 0.8365, 0.6448, 0.9599], ["N", 0.4416, 0.3423, 0.9179], ["N", 0.149, 0.7223, 0.8557], ["N", 0.4855, 0.0721, 0.6555], ["N", 0.1702, 0.8928, 0.6525], ["Si", 0.9773, 0.1859, 0.7439], ["Si", 0.4993, 0.3084, 0.8479], ["Si", 0.6744, 0.817, 0.8251], ["N", 0.8411, 0.9093, 0.8072], ["N", 0.1572, 0.3227, 0.6531], ["N", 0.7056, 0.8279, 0.9611], ["N", 0.7994, 0.0936, 0.756], ["N", 0.3092, 0.1887, 0.853], ["N", 0.6129, 0.9124, 0.8036], ["Si", 0.0058, 0.172, 0.6677], ["N", 0.9918, 0.0082, 0.6525], ["Si", 0.3897, 0.7021, 0.8914], ["N", 0.9947, 0.1581, 0.7055], ["Si", 0.7556, 0.9419, 0.7782], ["Si", 0.0493, 0.5893, 0.7237], ["Si", 0.5567, 0.6146, 0.7711], ["Si", 0.0163, 0.3175, 0.944], ["Si", 0.8204, 0.469, 0.8713], ["N", 0.7642, 0.3602, 0.7584], ["N", 0.3021, 0.8027, 0.7984], ["N", 0.3252, 0.6756, 0.6544], ["N", 0.3992, 0.5667, 0.9101], ["Si", 0.6907, 0.2348, 0.8938], ["N", 0.513, 0.8924, 0.7441], ["N", 0.7105, 0.3637, 0.6564], ["Si", 0.3245, 0.3539, 0.6669], ["N", 0.7053, 0.8209, 0.8623], ["N", 0.646, 0.3109, 0.8639], ["N", 0.5579, 0.1525, 0.9187], ["Si", 0.2634, 0.2264, 0.9334], ["N", 0.5805, 0.4739, 0.7581], ["N", 0.7784, 0.1384, 0.8837], ["N", 0.0555, 0.2582, 0.8448], ["N", 0.3172, 0.3856, 0.8083], ["Si", 0.2213, 0.4526, 0.7836], ["N", 0.3027, 0.6297, 0.9649]]}, "definitions": "The barrier for holes is the channel's valence edge less the insulator's, and that for electrons is the insulator's conduction edge less the channel's. By our own rule, the glass's valence edge passes over one filled level for every 20 anions, which in oxides usually puts it 0.2 to 0.7 eV under the highest, and with nitrogen can put it further. Its conduction edge passes over up to as many empty levels that are spread over fewer than ten atoms.", "run_times": ["r²SCAN and HSE06 on the channel's crystal (8 atoms): 8 s on 16 vCPUs (Intel Xeon).", "melt, quench and vibrations of the glass with PET-MAD, 6 runs (133 atoms): 1,193 to 2,616 s each on 4 vCPUs (AMD EPYC, Intel Xeon).", "r²SCAN relaxation of the glass in the DFT code, 4 runs (133 atoms): 79 to 290 s each on 16 vCPUs (AMD EPYC, Intel Xeon).", "levels of the glass in the DFT code, once with HSE06 and twice with dielectric-dependent PBE0, 4 runs (133 atoms): 159 to 554 s each on 16 vCPUs (AMD EPYC).", "r²SCAN relaxation of the glass in the DFT code, with no result, 2 runs: 426 to 489 s each on 16 vCPUs (AMD EPYC, Intel Xeon).", "melt and quench of the insulator on the channel with PET-MAD, 10 runs (302 atoms): 826 to 3,247 s each on 16 vCPUs (AMD EPYC, Intel Xeon).", "r²SCAN relaxation of the stack in the DFT code, 10 runs (398 atoms): 139 to 497 s each on 16 vCPUs (AMD EPYC, Intel Xeon)."]}